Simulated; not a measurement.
{"formula": "Mg2SiO4", "space_group": "Imma", "property": "lattice thermal conductivity", "of": {"temperature_K": 300}, "method": {"name": "the phonons' Boltzmann equation with three-phonon, four-phonon and isotope scattering, and wave-like tunnelling between branches, on forces from r²SCAN", "program": "The DFT code, phono3py 4.13 and FourPhonon 1.3, with our own scripts for the force constants", "known_error": "In our test of r²SCAN near 300 K on 44 crystals that are bonded in three dimensions, it lay typically 13% above single crystals' measured values and 50% above polycrystals', and one in ten was off by a factor of 2."}, "notes": ["The crystal is taken as perfectly ordered, and any mixing of its elements on one kind of site, as in a solid solution, would usually lower the conductivity, and greatly if their masses differ widely.", "The conductivity is a mean over directions, for the perfect lattice as it is at 0 K, whether or not that survives to this temperature.", "The force constants were fitted to the forces in 50 randomly displaced supercells, with Born charges found by perturbation theory with r²SCAN.", "The strongest bonds set the cubic forces' share, which says little of a loosely held atom.", "The carriers' medians are weighted by the heat that each mode carries, and that of the free path needn't be the product of the other two. These medians follow whichever modes still carry the heat, so more scattering can raise them.", "Branches are counted from the lowest at each wavevector.", "The phonons' mesh has 210 wavevectors, and a listed mode's share of the heat is that of all its equivalent wavevectors together. The modes nearest Γ also stand for the longer waves that the mesh misses, so their shares, and those of the lowest frequencies, depend on the mesh.", "Tunnelling between branches is in the conductivity, and is left out of the shares of the heat and of the medians.", "The grains' walls are taken to scatter every phonon. The values by axis within one grain have the bulk crystal's tunnelling.", "An element's sites are numbered in the order in which the structure lists them.", "Wavevectors q are in the reciprocal axes of the conventional cell.", "The remaining notes are on the crystal's structure and ground state.", "The measured crystal that matches it was made under high pressure, and may be only metastable at normal pressure.", "A real form can lie above another if it is made at high pressure or temperature. DFT can also misrank two forms, as r²SCAN puts rutile above anatase, and hcp Co above bcc.", "The gap in r²SCAN is typically 20 to 30% too narrow, by our tests."], "values": {"conductivity_W_per_m_K": 20, "conductivity_by_axis_W_per_m_K": {"a": 24, "b": 19, "c": 18}, "isotopically_pure_conductivity_W_per_m_K": 21, "conductivity_in_100_nm_grains_W_per_m_K": 11, "conductivity_by_axis_within_one_100_nm_grain_W_per_m_K": {"a": 14, "b": 11, "c": 9.5}, "frequency_below_which_heat_is_carried_in_100_nm_grains_cm-1": {"50%": 156, "90%": 330}, "percent_of_heat_by_the_lowest_three_branches_in_100_nm_grains": 61, "lattice_thermal_diffusivity_mm2_per_s": 7.1, "isochoric_heat_capacity_MJ_per_m3_K": 2.85, "heat_carriers": {"median_free_path_nm": 68, "median_speed_km_per_s": 5.5, "median_lifetime_ps": 12, "percent_of_heat_capacity_that_carries_half_the_heat": 0.69}, "frequency_below_which_heat_is_carried_cm-1": {"50%": 114, "90%": 256}, "percent_of_heat_by_frequency_cm-1": {"0 to 50": 9, "50 to 100": 34, "100 to 150": 24, "150 to 200": 15, "200 to 250": 8, "250 to 300": 3, "300 to 350": 2, "over 350": 5}, "percent_of_heat_by_branch": {"1": 20, "2": 37, "3": 20, "4": 5, "5": 2, "6": 1, "7 to 84": 16}, "modes_that_carry_the_most_heat": [{"branch": 2, "at": "q = (1/7, 0, 0)", "equivalent_wavevectors": 2, "frequency_cm-1": 50, "speed_km_per_s": 6.0, "lifetime_ps": 120, "percent_of_heat": 5.4}, {"branch": 2, "at": "q = (0, 0, 1/5)", "equivalent_wavevectors": 2, "frequency_cm-1": 48, "speed_km_per_s": 5.8, "lifetime_ps": 120, "percent_of_heat": 5.0}, {"branch": 2, "at": "q = (1/7, 1/3, 1/5)", "equivalent_wavevectors": 8, "frequency_cm-1": 95, "speed_km_per_s": 6.1, "lifetime_ps": 27, "percent_of_heat": 4.3}, {"branch": 2, "at": "q = (1/7, 1/3, 0)", "equivalent_wavevectors": 4, "frequency_cm-1": 82, "speed_km_per_s": 6.2, "lifetime_ps": 32, "percent_of_heat": 3.1}, {"branch": 3, "at": "q = (0, 1/3, 0)", "equivalent_wavevectors": 2, "frequency_cm-1": 99, "speed_km_per_s": 9.9, "lifetime_ps": 20, "percent_of_heat": 3.1}, {"branch": 1, "at": "q = (0, 0, 1/5)", "equivalent_wavevectors": 2, "frequency_cm-1": 45, "speed_km_per_s": 5.5, "lifetime_ps": 78, "percent_of_heat": 2.9}, {"branch": 1, "at": "q = (1/7, 1/3, 0)", "equivalent_wavevectors": 4, "frequency_cm-1": 73, "speed_km_per_s": 5.5, "lifetime_ps": 39, "percent_of_heat": 2.9}, {"branch": 2, "at": "q = (0, 1/3, 0)", "equivalent_wavevectors": 2, "frequency_cm-1": 54, "speed_km_per_s": 5.6, "lifetime_ps": 57, "percent_of_heat": 2.9}], "heat_capacity_weighted_anharmonic_linewidth_percent_of_frequency": 0.79, "cubic_forces_at_classical_thermal_displacements_percent_of_harmonic": 14, "four_phonon_percent_of_heat_carrying_phonons_scattering": 3, "tunnelling_percent_of_conductivity": 4}, "measured": ["Measured on Mg2SiO4 (forsterite, Pnma): thermal conductivity 3 W/(m K) (ceramic, 298 K).", "Measured on Mg2SiO4 (Pnma): thermal conductivity 0.034 W/(cm K) (ceramic, 298 K, sintered, bulk density 2.8 g/cm3).", "Measured on Mg2SiO4 (forsterite, Pnma): thermal conductivity 5.03 W/(m K) (293 K).", "Measured on Mg2SiO4 (forsterite, Pnma): thermal conductivity 5.573 W/(m K).", "Measured on Mg2SiO4 (forsterite, Pnma): thermal conductivity 3.3 W/(m K) (ceramic).", "Measured on Mg2SiO4 (forsterite, Pnma): thermal conductivity 5.1 W/(m K) (average value).", "Measured on Mg2SiO4 (forsterite, Pnma): thermal conductivity 5.13 W/(m K) (295 K)."], "structure": {"cell": {"a": 5.7, "b": 11.439, "c": 8.248}, "sites": [["Mg", "4a", 0, 0, 0], ["Mg", "4e", 0, 0.25, 0.0289], ["Mg", "8g", 0.25, 0.6275, 0.25], ["Si", "8h", 0, 0.1198, 0.3831], ["O", "4e", 0, 0.25, 0.2828], ["O", "4e", 0, 0.25, 0.7826], ["O", "8h", 0, 0.0098, 0.2553], ["O", "16j", 0.239, 0.1227, 0.4926]], "relaxed_in": "r²SCAN", "starting_structure": "a measured one from the Crystallography Open Database"}, "ground_state": {"method": "r²SCAN", "program": "dft", "energy_above_hull_meV_per_atom": 38, "magnetic_order": "none"}, "notes_on_the_results": {"notes": ["The conductivity would be 4% higher without four-phonon scattering, and unchanged in the relaxation-time approximation.", "Our own correction for the longest sound waves, which phono3py's mesh samples poorly, gives 17% of the conductivity.", "Tunnelling isn't calculated again for the mean values without four-phonon scattering, with one isotope of each element and in grains, but is held at 0.86 W/(m K).", "By the fitted force constants, the lowest optical mode at Γ is 191 cm⁻¹, with 83% of its kinetic energy on Mg (69% on Mg3) and 16% on O; and the lowest mode of the waves that double the cell, at q = (0, 1/2, 1/2), is 133 cm⁻¹, moving the atoms mostly along a, with 48% of its kinetic energy on Mg (31% on Mg3), 38% on O (19% on O4) and 14% on Si.", "A separate calculation of its harmonic spectrum, by frozen waves, found no imaginary mode at its own wavevectors.", "The remaining notes are on the crystal's structure and ground state.", "The crystal lies 38 meV per atom above another structure of this formula, a measured one (COD 9014297) in space group Pnma."]}, "run_times": {"this_property": ["Drawing of randomly displaced supercells: 3 s on 4 vCPUs (AMD EPYC).", "r²SCAN single point, 54 runs: from 7 s (84 atoms, 6 k-points) to 34 s (140 atoms, 2×2×2 k-mesh) on 16 vCPUs (AMD EPYC), summing to 16 min.", "r²SCAN DFPT permittivity and Born charges with their ground state (28 atoms, 32 k-points, further k-points of its own for the field's response): 10 s on 16 vCPUs (AMD EPYC).", "phono3py and FourPhonon, phonon Boltzmann transport with three-phonon scattering and randomly sampled four-phonon processes, after a fit of force constants to given forces (28 atoms, 210 three-phonon q-points): 5.6 min on 16 vCPUs (AMD EPYC).", "Together these used 5.8 vCPU-hours."]}}